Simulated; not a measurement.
{"molecule": "WF5(SMe)", "what": "How pentafluoro(methanethiolato)tungsten ionises, takes up an electron and breaks into ions, in the gas", "formula": "CH3F5SW", "ligands": {"SMe": "methanethiolato"}, "about": "Each species is calculated as one molecule in vacuum, in its lowest form found. Molecules are chosen to fill series, and some have never been made.", "series": ["The ions of WF5X, in the gas", "Ions by the loss of F from WF5X, in the gas", "Ions by the loss of X from WF5X, in the gas"], "method": {"program": "PySCF 2.15.1, with density fitting. Our own code converges most of its orbitals, by direct minimisation, moves the atoms, and does some of its sums in a faster order.", "structures": "Relaxed in ωB97X-D3(BJ) and def2-TZVP (def2-SVP on C and H past 12 atoms), with core potentials beyond Kr, and with diffuse s and p functions for an anion. Differences of its forces gave the harmonic vibrations. Hirshfeld's charges and spins rest on spherical, spin-restricted Hartree–Fock atoms in their ground configurations, with fractional fillings.", "search": "A neutral's shapes, conformers and spins were searched with the learned potential OrbMol-v2, and then with DFT. Each ion was relaxed in its likely spins, first in def2-SVP, from the neutral's structure, from forms that the potential proposed and, with up to 8 atoms, from stretched and bent ones. SMe⁺ also started with a hydrogen moved on to the radical's N, O or S. An ion is given in the lowest form that any start reached, even if its bonds changed. Other isomers weren't searched for, and may lie lower.", "energies": "Differences of single points on those structures, with all electrons and scalar relativity (X2C), in x2c-TZVPPall with diffuse s, p and d functions (on H, x2c-TZVPall with a diffuse s). Each electronic state is the lowest found in ωB97X-D3(BJ), and the other methods start from it. Open shells are unrestricted, and so is a singlet where that was found to lower it. The main method is ωB97M-V, whose VV10 term is added after convergence, and B2GP-PLYP is a double hybrid. Each species has the spin that is lowest in ωB97M-V, unless all three other functionals put another lower. PBE0, and r²SCAN more so, tend to spread a hole or an extra electron too widely, which makes such ions too stable. An anion counts only if it holds its electron, in ωB97M-V and at its own structure, since the energy of one that doesn't depends on the basis.", "shared_terms": "Every method's value includes the same spin–orbit shift, from two-component X2C with Boettger's screening, in a split-valence basis, with 30% exact and 70% non-collinear Slater exchange, whose spin part is scaled where a transition metal's spin would otherwise change. In tests that scaling itself lowered a state by up to 0.14 eV (2% of an ionisation energy), and which states had it isn't recorded. The shift can also miss much of a degenerate level's lowering, which matters most in small radicals of heavy metals. Adiabatic values and thresholds are for 0 K, with the same unscaled zero-point energies. Vertical ones have none. An affinity is positive where the anion lies below the neutral.", "neutrals_whose_search_was_refined_in_PBE0-D3(BJ)_in_dft": ["WF5(SMe)", "WF5", "SMe"]}, "checks_against_measurements": ["On 24 measured vertical ionisation energies of transition metals' compounds (d⁰ and d¹⁰ halides and oxides, metallocenes and two carbonyls), ωB97M-V is off by a mean of 0.22 eV (2.3%), which passes the limit of 5% that was set beforehand, as do its trends. It had no case like this one, so this counts as unchecked.", "On 23 measured adiabatic ionisation energies of transition metals' compounds (small oxides, carbonyls, Cp compounds and three monofluorides), ωB97M-V is off by a mean of 0.22 eV (2.9%), which passes the limit of 5% that was set beforehand, as do its trends. It had no case like this one, so this counts as unchecked.", "On 36 measured adiabatic electron affinities of transition metals' compounds (mostly oxides and carbonyls, with only two halides), ωB97M-V is off by a mean of 0.20 eV (9.8%), which passes the limit of 12% that was set beforehand, as do its trends. It had no case like this one, so this counts as unchecked.", "On 14 measured vertical detachment energies (two thirds of them of metal halides' closed-shell anions), ωB97M-V is off by a mean of 0.13 eV (2.7%), but that is too few to judge. It gave no value for 1 more. Its mean signed error is -2.0%, and its largest is 0.22 eV. Its differences between related molecules are 17% off, and 5 of the 5 that are clearly not zero have the right sign. The other methods' mean errors are PBE0-D3(BJ) 11.1% on 14, r²SCAN-D4 15.0% on 14, B2GP-PLYP-D3(BJ) 5.4% on 14, CCSD(T) 1.2% on 14.", "On 16 measured thresholds of dissociative ionisation (of halomethanes, three hydrides and three carbonyls), ωB97M-V is off by a mean of 0.25 eV (2.1%), which passes the limit of 3% that was set beforehand, as do its trends. It had no case like this one, so this counts as unchecked.", "Vertical affinities and the other thresholds have no check of their own."], "check_of_the_search": "120 of these molecules, of up to 25 atoms, were drawn at random and calculated again from other starts, with twice the search. Of 63 main-group ones, 59 kept their ionisation energies and adiabatic affinity within 0.05 eV (about 0.5% of an ionisation energy), and in 1 a value changed by over 0.2 eV or only one search found the ion. Of 57 with a transition metal, 54 kept their ionisation energies and adiabatic affinity within 0.05 eV (about 0.5% of an ionisation energy), and in none a value changed by over 0.2 eV or only one search found the ion.", "check_in_a_second_code": "Psi4 1.11 repeated ωB97M-V's single points for 56 small molecules drawn at random, from its own first guess and with no search for the electronic state. Of 99 adiabatic ionisation energies and affinities, 88 agree within 0.02 eV (about 0.2% of an ionisation energy, or 1% of an affinity), and 9 differ by over 0.1 eV. In 8 of those Psi4's total energies are the higher, as they would be if it stopped in a higher state. The median difference is 0.3 meV. ", "doubts": ["Some of these results are doubtful; see the notes after them."], "ionisation": {"vertical_ionisation_energy": {"eV": {"ωB97M-V": 10.33, "PBE0-D3(BJ)": 10.29, "r²SCAN-D4": 10.18, "B2GP-PLYP-D3(BJ)": 10.38}, "agreement": "They agree on its sign, and span 0.20 eV (2% of ωB97M-V's).", "of_which_eV": {"spin–orbit": 0.0}}, "adiabatic_ionisation_energy": {"eV": {"ωB97M-V": 9.37, "PBE0-D3(BJ)": 9.35, "r²SCAN-D4": 9.33, "B2GP-PLYP-D3(BJ)": 9.44}, "agreement": "They agree on its sign, and span 0.11 eV (1% of ωB97M-V's).", "of_which_eV": {"zero-point": -0.02, "spin–orbit": -0.02}}, "the_ion's_relaxation_from_the_neutral's_structure_in_ωB97M-V_eV": -0.91, "the_orbital_that_is_emptied_in_ωB97M-V": {"percent_on": {"S 3p": 72, "W 5d": 11, "F 2p": 9, "H 1s": 5}, "rms_radius_Å": 1.6, "without_that_electron_it_is_a": "doublet"}}, "attachment": {"vertical_electron_affinity": {"eV": {"ωB97M-V": 2.77, "PBE0-D3(BJ)": 2.55, "r²SCAN-D4": 2.23, "B2GP-PLYP-D3(BJ)": 2.48}, "agreement": "They agree on its sign, and span 0.54 eV (19% of ωB97M-V's).", "of_which_eV": {"spin–orbit": 0.08}}, "adiabatic_electron_affinity": {"eV": {"ωB97M-V": 3.28, "PBE0-D3(BJ)": 3.02, "r²SCAN-D4": 2.78, "B2GP-PLYP-D3(BJ)": 3.0}, "agreement": "They agree on its sign, and span 0.50 eV (15% of ωB97M-V's).", "of_which_eV": {"zero-point": 0.05, "spin–orbit": 0.03}}, "anion's_vertical_detachment_energy": {"eV": {"ωB97M-V": 3.69, "PBE0-D3(BJ)": 3.43, "r²SCAN-D4": 3.08, "B2GP-PLYP-D3(BJ)": 3.32}, "agreement": "They agree on its sign, and span 0.61 eV (17% of ωB97M-V's).", "of_which_eV": {"spin–orbit": 0.06}}, "the_ion's_relaxation_from_the_neutral's_structure_in_ωB97M-V_eV": -0.5, "the_extra_electron's_orbital_in_the_relaxed_anion_in_ωB97M-V": {"percent_on": {"W 5d": 68, "F 2p": 22, "beyond the free atoms' filled and partly filled shells": 6}, "rms_radius_Å": 1.5, "without_that_electron_it_is_a": "singlet"}}, "breaking": {"a_threshold_is": "The least energy that an electron has to bring, for two parts at rest in their lowest forms. An ion can appear later than that, since no barrier or rate of breaking is calculated, and attachment happens only at the molecule's resonances, which aren't calculated either. A negative threshold means that the step gives out energy. To break a bond into neutrals or an ion pair, an electron usually has to excite the molecule first, which can take several eV more than the energy given. Only the breaks that are listed were calculated, and another, such as one within a ligand or the loss of H2 or HX, may need less.", "breaks": [{"parts": [{"species": "WF4(SMe)", "name": "tetrafluoro(methanethiolato)tungsten", "spins": {"WF4(SMe)": "doublet", "WF4(SMe)⁺": "singlet", "WF4(SMe)⁻": "triplet"}, "in_ωB97M-V_eV": {"adiabatic ionisation energy": 8.57, "adiabatic electron affinity": 1.92}}, {"species": "F", "name": "fluorine atom", "spins": {"F": "doublet", "F⁺": "triplet", "F⁻": "singlet"}, "in_ωB97M-V_eV": {"adiabatic ionisation energy": 17.43, "adiabatic electron affinity": 3.34}}], "thresholds": [{"bond dissociation energy at 0 K": "WF5(SMe) → WF4(SMe) + F", "eV": {"ωB97M-V": 4.03, "PBE0-D3(BJ)": 4.08, "r²SCAN-D4": 4.49, "B2GP-PLYP-D3(BJ)": 4.21}, "agreement": "They agree on its sign, and span 0.46 eV (11% of ωB97M-V's).", "of_which_eV": {"zero-point": -0.08, "spin–orbit": -0.03}}, {"dissociative ionisation": "e⁻ + WF5(SMe) → WF4(SMe)⁺ + F + 2 e⁻", "eV": {"ωB97M-V": 12.6, "PBE0-D3(BJ)": 12.49, "r²SCAN-D4": 12.66, "B2GP-PLYP-D3(BJ)": 12.55}, "agreement": "They agree on its sign, and span 0.17 eV (1% of ωB97M-V's).", "of_which_eV": {"zero-point": -0.06, "spin–orbit": -0.02}, "dissociation_energy_of_WF5(SMe)⁺_into_these_in_ωB97M-V_eV": 3.23}, {"dissociative ionisation": "e⁻ + WF5(SMe) → WF4(SMe) + F⁺ + 2 e⁻", "eV": {"ωB97M-V": 21.46, "PBE0-D3(BJ)": 21.51, "r²SCAN-D4": 22.01, "B2GP-PLYP-D3(BJ)": 21.58}, "agreement": "They agree on its sign, and span 0.55 eV (3% of ωB97M-V's).", "of_which_eV": {"zero-point": -0.08, "spin–orbit": -0.03}, "dissociation_energy_of_WF5(SMe)⁺_into_these_in_ωB97M-V_eV": 12.1}, {"dissociative attachment": "e⁻ + WF5(SMe) → WF4(SMe)⁻ + F", "eV": {"ωB97M-V": 2.12, "PBE0-D3(BJ)": 2.35, "r²SCAN-D4": 2.97, "B2GP-PLYP-D3(BJ)": 2.47}, "agreement": "They agree on its sign, and span 0.85 eV (40% of ωB97M-V's).", "of_which_eV": {"zero-point": -0.14, "spin–orbit": -0.05}, "dissociation_energy_of_WF5(SMe)⁻_into_these_in_ωB97M-V_eV": 5.39}, {"dissociative attachment": "e⁻ + WF5(SMe) → WF4(SMe) + F⁻", "eV": {"ωB97M-V": 0.7, "PBE0-D3(BJ)": 0.86, "r²SCAN-D4": 1.2, "B2GP-PLYP-D3(BJ)": 0.86}, "agreement": "They agree on its sign, and span 0.50 eV (71% of ωB97M-V's).", "of_which_eV": {"zero-point": -0.08, "spin–orbit": -0.02}, "dissociation_energy_of_WF5(SMe)⁻_into_these_in_ωB97M-V_eV": 3.98}, {"ion pair": "e⁻ + WF5(SMe) → WF4(SMe)⁺ + F⁻ + e⁻", "eV": {"ωB97M-V": 9.27, "PBE0-D3(BJ)": 9.27, "r²SCAN-D4": 9.37, "B2GP-PLYP-D3(BJ)": 9.19}, "agreement": "They agree on its sign, and span 0.18 eV (2% of ωB97M-V's).", "of_which_eV": {"zero-point": -0.06, "spin–orbit": -0.02}}]}, {"parts": [{"species": "WF5", "name": "tungsten pentafluoride", "spins": {"WF5": "doublet", "WF5⁺": "singlet", "WF5⁻": "triplet"}, "in_ωB97M-V_eV": {"adiabatic ionisation energy": 9.18, "adiabatic electron affinity": 2.35}}, {"species": "SMe", "name": "methanethiyl radical", "spins": {"SMe": "doublet", "SMe⁺": "singlet", "SMe⁻": "singlet"}, "in_ωB97M-V_eV": {"adiabatic ionisation energy, to SMe⁺ (rearranged)": 7.86, "adiabatic electron affinity": 1.8}, "notes": ["SMe⁺ has 1 stretched or broken C–H bond (2.25 Å) and 1 new S–H contact at a bonding distance (1.35 Å).", "In the search's def2-SVP, the lowest form with the neutral's bonds is a triplet 1.2 eV higher, which may not be a minimum."]}], "thresholds": [{"bond dissociation energy at 0 K": "WF5(SMe) → WF5 + SMe", "eV": {"ωB97M-V": 2.13, "PBE0-D3(BJ)": 2.34, "r²SCAN-D4": 2.65, "B2GP-PLYP-D3(BJ)": 2.49}, "agreement": "They agree on its sign, and span 0.52 eV (24% of ωB97M-V's).", "of_which_eV": {"zero-point": -0.14, "spin–orbit": -0.12}}, {"dissociative ionisation": "e⁻ + WF5(SMe) → WF5⁺ + SMe + 2 e⁻", "eV": {"ωB97M-V": 11.31, "PBE0-D3(BJ)": 11.34, "r²SCAN-D4": 11.35, "B2GP-PLYP-D3(BJ)": 11.48}, "agreement": "They agree on its sign, and span 0.17 eV (2% of ωB97M-V's).", "of_which_eV": {"zero-point": -0.08, "spin–orbit": -0.05}, "dissociation_energy_of_WF5(SMe)⁺_into_these_in_ωB97M-V_eV": 1.94}, {"dissociative ionisation": "e⁻ + WF5(SMe) → WF5 + SMe⁺ (rearranged) + 2 e⁻", "eV": {"ωB97M-V": 9.99, "PBE0-D3(BJ)": 10.34, "r²SCAN-D4": 10.63, "B2GP-PLYP-D3(BJ)": 10.39}, "agreement": "They agree on its sign, and span 0.64 eV (6% of ωB97M-V's).", "of_which_eV": {"zero-point": -0.15, "spin–orbit": -0.11}, "dissociation_energy_of_WF5(SMe)⁺_into_these_in_ωB97M-V_eV": 0.62}, {"dissociative attachment": "e⁻ + WF5(SMe) → WF5⁻ + SMe", "eV": {"ωB97M-V": -0.22, "PBE0-D3(BJ)": 0.09, "r²SCAN-D4": 0.52, "B2GP-PLYP-D3(BJ)": 0.22}, "agreement": "They disagree on its sign, and span 0.74 eV (336% of ωB97M-V's).", "of_which_eV": {"zero-point": -0.17, "spin–orbit": -0.07}, "dissociation_energy_of_WF5(SMe)⁻_into_these_in_ωB97M-V_eV": 3.06}, {"dissociative attachment": "e⁻ + WF5(SMe) → WF5 + SMe⁻", "eV": {"ωB97M-V": 0.33, "PBE0-D3(BJ)": 0.65, "r²SCAN-D4": 0.95, "B2GP-PLYP-D3(BJ)": 0.76}, "agreement": "They agree on its sign, and span 0.62 eV (188% of ωB97M-V's).", "of_which_eV": {"zero-point": -0.13, "spin–orbit": -0.11}, "dissociation_energy_of_WF5(SMe)⁻_into_these_in_ωB97M-V_eV": 3.61}, {"ion pair": "e⁻ + WF5(SMe) → WF5⁻ + SMe⁺ (rearranged) + e⁻", "eV": {"ωB97M-V": 7.64, "PBE0-D3(BJ)": 8.1, "r²SCAN-D4": 8.51, "B2GP-PLYP-D3(BJ)": 8.12}, "agreement": "They agree on its sign, and span 0.87 eV (11% of ωB97M-V's).", "of_which_eV": {"zero-point": -0.18, "spin–orbit": -0.05}}]}], "notes": ["In ωB97M-V the lowest dissociative ionisation here is e⁻ + WF5(SMe) → WF5 + SMe⁺ (rearranged) + 2 e⁻, at 9.99 eV. It's the lowest in the other methods too.", "Of the thresholds given, the lowest whose ion keeps its own bonds is e⁻ + WF5(SMe) → WF5⁺ + SMe + 2 e⁻, at 11.31 eV.", "In ωB97M-V the lowest dissociative attachment here is e⁻ + WF5(SMe) → WF5⁻ + SMe, at -0.22 eV. It's the lowest in the other methods too."]}, "structures": [{"species": "WF5(SMe)", "spin": "singlet", "in_ωB97X-D3(BJ)": {"parts": [{"part": "W", "count": 1, "Hirshfeld_charge_e": 0.86}, {"part": "F", "count": 2, "distances_Å": {"W–F": 1.85}, "Hirshfeld_charge_e": -0.19}, {"part": "F", "count": 1, "distances_Å": {"W–F": 1.832}, "Hirshfeld_charge_e": -0.15}, {"part": "F", "count": 1, "distances_Å": {"W–F": 1.869}, "Hirshfeld_charge_e": -0.2}, {"part": "F", "count": 1, "distances_Å": {"W–F": 1.844}, "Hirshfeld_charge_e": -0.15}, {"part": "SMe", "count": 1, "distances_Å": {"W–S": 2.316}, "Hirshfeld_charge_e": 0.02}], "angles_degrees": {"F–W–F": [84, 89, 90, 92, 100, 168, 170], "F–W–S": [84, 86, 96, 175]}, "zero_point_energy_eV": 1.413, "atoms_Å": "W 0.000 0.000 0.000; F 1.070 1.394 -0.581; F -0.010 0.733 1.679; F -0.728 -1.549 0.702; F 1.607 -0.953 0.061; F -0.266 -0.589 -1.727; C -2.637 0.813 -1.920; S -2.009 1.123 -0.254; H -1.924 1.171 -2.659; H -2.812 -0.252 -2.059; H -3.575 1.359 -2.013"}}, {"species": "WF5(SMe)⁺", "spin": "doublet", "⟨S²⟩_in_ωB97M-V": 0.75, "starts_relaxed": {"by the learned potential": 20, "by DFT": 2}, "in_ωB97X-D3(BJ)": {"parts": [{"part": "W", "count": 1, "Hirshfeld_charge_e": 1.03, "Hirshfeld_spin": 0.02}, {"part": "F", "count": 4, "distances_Å": {"W–F": 1.82}, "Hirshfeld_charge_e": -0.11, "Hirshfeld_spin": 0.01}, {"part": "F", "count": 1, "distances_Å": {"W–F": 1.8}, "Hirshfeld_charge_e": -0.07, "Hirshfeld_spin": -0.01}, {"part": "SMe", "count": 1, "distances_Å": {"W–S": 2.581}, "Hirshfeld_charge_e": 0.48, "Hirshfeld_spin": 0.96}], "angles_degrees": {"F–W–F": [89, 97, 98, 165], "F–W–S": [82, 83, 180]}, "zero_point_energy_eV": 1.389, "atoms_Å": "W 0.000 0.000 0.000; F 0.432 1.339 -1.154; F -0.197 1.231 1.315; F -0.874 -1.206 1.032; F 1.684 -0.511 0.380; F -0.241 -1.097 -1.432; C -2.448 0.855 -2.323; S -2.410 0.742 -0.551; H -1.633 1.499 -2.665; H -2.289 -0.150 -2.731; H -3.417 1.244 -2.628"}}, {"species": "WF5(SMe)⁻", "spin": "doublet", "⟨S²⟩_in_ωB97M-V": 0.75, "starts_relaxed": {"by the learned potential": 20, "by DFT": 3}, "in_ωB97X-D3(BJ)": {"parts": [{"part": "W", "count": 1, "Hirshfeld_charge_e": 0.62, "Hirshfeld_spin": 0.77}, {"part": "F", "count": 4, "distances_Å": {"W–F": 1.902}, "Hirshfeld_charge_e": -0.26, "Hirshfeld_spin": 0.03}, {"part": "F", "count": 1, "distances_Å": {"W–F": 1.941}, "Hirshfeld_charge_e": -0.31, "Hirshfeld_spin": 0.05}, {"part": "SMe", "count": 1, "distances_Å": {"W–S": 2.36}, "Hirshfeld_charge_e": -0.27, "Hirshfeld_spin": 0.04}], "angles_degrees": {"F–W–F": [88, 89, 91, 93, 177], "F–W–S": [91, 92, 93, 179]}, "zero_point_energy_eV": 1.359, "atoms_Å": "W 0.000 0.000 0.000; F 0.647 1.631 -0.734; F -0.536 -1.658 0.743; F 1.800 -0.713 -0.144; F -0.314 -0.596 -1.771; F 0.422 0.575 1.763; C -1.835 2.537 0.910; S -2.170 0.907 0.190; H -1.339 2.422 1.875; H -2.780 3.067 1.044; H -1.185 3.109 0.246"}}], "notes_on_the_results": {"doubts": ["ωB97M-V lies 0.46 eV outside the other functionals' range for e⁻ + WF5(SMe) → WF5⁻ + SMe⁺ (rearranged) + e⁻ (and over 0.3 eV for 3 more thresholds), so the main value is unsure. In smaller compounds of transition metals where it did so, CCSD(T) usually lay towards the others.", "The singlet of WF4(SMe)⁻ lies too close to its triplet to be sure of its spin."]}, "run_times": ["ωB97X-D3(BJ) relaxations of a neutral species, with its vibrations, and its single points in four functionals and with spin–orbit coupling, and its ions at that structure, its Hartree–Fock orbitals and its dipole in small fields, in PySCF, 3 runs (6 to 11 atoms): 899 to 1,424 s each on 8 vCPUs (AMD EPYC, Intel Xeon).", "search over the ions' shapes, conformers and spins, with the learned potential OrbMol-v2, 4 runs (5 to 11 atoms): 27 to 59 s each on 4 vCPUs (AMD EPYC).", "ωB97X-D3(BJ) relaxations of a cation, with its vibrations, and its single points in four functionals and with spin–orbit coupling, in PySCF, 3 runs (6 to 11 atoms): 441 to 1,203 s each on 8 vCPUs (AMD EPYC).", "ωB97X-D3(BJ) relaxations of an anion, with its vibrations, and its single points in four functionals and with spin–orbit coupling, in PySCF, 3 runs (6 to 11 atoms): 1,505 to 2,207 s each on 8 vCPUs (AMD EPYC).", "search over shapes, conformers and spins, with the learned potential OrbMol-v2 (10 atoms): 22 s on 4 vCPUs (AMD EPYC).", "ωB97X-D3(BJ) relaxations of a neutral species, with its vibrations, and its single points in four functionals and with spin–orbit coupling, and its ions at that structure, its Hartree–Fock orbitals and its dipole in small fields, in PySCF, 2 runs (1 to 5 atoms): 14 to 114 s each on 4 vCPUs (AMD EPYC).", "ωB97X-D3(BJ) relaxations of a cation, with its vibrations, and its single points in four functionals and with spin–orbit coupling, in PySCF, 2 runs (1 to 5 atoms): 10 to 112 s each on 4 vCPUs (AMD EPYC).", "ωB97X-D3(BJ) relaxations of an anion, with its vibrations, and its single points in four functionals and with spin–orbit coupling, in PySCF, 2 runs (1 to 5 atoms): 13 to 72 s each on 4 vCPUs (AMD EPYC)."]}